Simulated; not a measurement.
{"formula": "NiPt2O2(AsO4)", "space_group": "C2/c", "property": "plasma frequency and Fermi velocity", "method": {"name": "r²SCAN+U (U = 2.4 eV on Ni)", "program": "The DFT code and BoltzTraP2 26.3.1", "known_error": "In our tests on 28 metals, its plasma frequencies missed the measured ones by 13% in the median and were mostly too high, most of all in the magnets Fe and FeSn, at 1.7 and 2.6 times the measured."}, "notes": ["BoltzTraP2 interpolated the bands from 743 irreducible k-points. The sums over the Fermi surface are at 300 K, without spin–orbit coupling. The plasma frequency is Drude's, unscreened. All electrons are taken to have one mean free path λ, which isn't calculated. Correlations that make electrons heavier are left out.", "These figures depend on the U, and this method can leave a real Mott insulator metallic.", "These are the figures of the magnetic order that is given, and can change much with that order.", "The remaining notes are on the crystal's structure and ground state.", "r²SCAN+U can choose the wrong magnetic order, or give one to a crystal that really has none."], "caution": "Some of these results are doubtful; see the notes after them.", "structure": {"cell": {"a": 12.531, "b": 7.047, "c": 5.393, "beta": 106.29}, "sites": [["Ni", "4e", 0, 0.1059, 0.25], ["Pt", "8f", 0.2468, 0.3236, 0.2186], ["As", "4e", 0, 0.688, 0.25], ["O", "8f", 0.0845, 0.129, 0.6514], ["O", "8f", 0.0865, 0.2867, 0.1082], ["O", "8f", 0.2227, 0.4185, 0.5769]], "relaxed_in": "r²SCAN+U (U = 2.4 eV on Ni)", "starting_structure": "a calculated one from the Alexandria database"}, "values": {"plasma_frequency_eV": 0.54, "rms_fermi_velocity_1e5_m_per_s": 1.22, "resistivity_times_mean_free_path_1e-16_ohm_m2": 219, "lowest_plasma_frequency_eV": 0.43, "highest_plasma_frequency_eV": 0.68, "resistivity_times_mean_free_path_along_best_axis_1e-16_ohm_m2": 147, "resistivity_times_mean_free_path_along_worst_axis_1e-16_ohm_m2": 340}, "ground_state": {"method": "r²SCAN+U", "program": "dft", "energy_above_hull_meV_per_atom": 143, "magnetic_order": "antiferromagnetic"}, "notes_on_the_results": {"notes": ["The plasma frequency is 0.68 eV at 16° from [101], 0.48 along b and 0.43 at 25° from c, with a root mean square of 0.54. On their own k-mesh, these sums have 0.085 states per eV and atom at the Fermi level.", "The resistivity times λ is 147 × 10⁻¹⁶ Ω m² at 15° from [101], 253 along b and 340 at 24° from c, with a harmonic mean of 219.", "In this method it has few carriers, whose number rests on a slight overlap of the bands, so these figures are only rough.", "The remaining notes are on the crystal's structure and ground state.", "The crystal comes out as a metal with its U, which suits insulators: a U favours moments, and an order of charges or orbitals that would open a gap can be missed."]}, "run_times": {"this_property": ["r²SCAN+U single point with band energies, 6 runs (20 atoms, 392 k-points, spin-polarised): from 78 s (bands at 102 k-points) to 2.6 min (bands at 371 k-points) on 16 vCPUs (AMD EPYC), summing to 12 min.", "BoltzTraP2, band interpolation and Boltzmann transport, 3 runs (20 atoms, 6 bands): from 4 s (102 irreducible k-points) to 5 s (743 irreducible k-points) on 4 vCPUs (Intel Xeon), summing to 13 s.", "Together these used 3.2 vCPU-hours."]}}